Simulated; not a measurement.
{"formula": "Y2CuZn2", "space_group": "C2/m", "property": "electric field gradients and quadrupole couplings", "method": {"name": "r²SCAN", "program": "dft", "known_error": "In our tests on 74 crystals, 83 quadrupole couplings of various elements lay typically 10% from the measured ones, and within 25% four times in five, though small ones can be far off."}, "notes": ["The gradients are for atoms at rest. Vzz is the tensor's principal value of largest size. A coupling is the size of eQVzz/h, for the isotope's tabulated quadrupole moment Q (Stone, IAEA, INDC(NDS)-0833, 2021). A site's number counts its element's sites in the structure's order."], "caution": "Some of these results are doubtful; see the notes after them.", "values": {"sites": {"Y1": {"Vzz_1e21_V_per_m2": 3.05, "asymmetry": 0.26}, "Y2": {"Vzz_1e21_V_per_m2": 4.42, "asymmetry": 0.56}, "Cu": {"Vzz_1e21_V_per_m2": 4.54, "asymmetry": 0.52, "Vzz_axis": "at 75° to its shortest bond (to Zn)", "isotope": "63Cu", "quadrupole_coupling_size_MHz": 24.2, "highest_NQR_line_MHz": 12.6}, "Zn1": {"Vzz_1e21_V_per_m2": 3.73, "asymmetry": 0.77, "isotope": "67Zn", "quadrupole_coupling_size_MHz": 11.0, "highest_NQR_line_MHz": 3.03}, "Zn2": {"Vzz_1e21_V_per_m2": 4.69, "asymmetry": 0.59, "isotope": "67Zn", "quadrupole_coupling_size_MHz": 13.8, "highest_NQR_line_MHz": 3.92}}}, "structure": {"cell": {"a": 9.867, "b": 4.417, "c": 10.554, "beta": 116.75}, "sites": [["Y", "4i", 0.0163, 0, 0.336], ["Y", "4i", 0.2, 0, 0.112], ["Cu", "4i", 0.2733, 0, 0.651], ["Zn", "4i", 0.3547, 0, 0.4364], ["Zn", "4i", 0.4963, 0, 0.1166]], "relaxed_in": "r²SCAN", "starting_structure": "a calculated one from the Alexandria database"}, "ground_state": {"method": "r²SCAN", "program": "dft", "energy_above_hull_meV_per_atom": 28, "magnetic_order": "none"}, "notes_on_the_results": {"notes": ["By Löwdin's projections, Cu's d orbitals hold 9.74 electrons, and dxy + dx²−y² − (dxz + dyz)/2 − dz² is 0.00, with z along the axis of Vzz. These counts move charge from anions to cations, so they compare only between sites with like neighbours, and to about 0.03 electron. A positive imbalance makes Vzz more positive, but uneven p orbitals, which aren't counted, often outweigh it.", "At Y1, Y2, Zn1 and Zn2, a coarser mesh of k-points may change the gradient by up to a quarter, or by 0.04 × 10²¹ V/m² where it is small."]}, "run_times": {"this_property": ["r²SCAN single point with electric field gradients, 2 runs (10 atoms): 33 s (960 k-points) and 46 s (2,304 k-points) on 16 vCPUs (AMD EPYC).", "r²SCAN single point (10 atoms, 540 k-points): 23 s on 16 vCPUs (AMD EPYC).", "Together these used 27 vCPU-minutes."]}}